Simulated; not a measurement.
{"formula": "CsSbSe2", "space_group": "P2_1/c", "property": "an insulator's gap by self-consistent GW, the same whatever the starting functional", "method": {"name": "QSGW, starting from the crystal as relaxed in r²SCAN+rVV10", "program": "VASP 6.6.1; our DFT code", "as_run": ["QSGW, by VASP on top of our DFT code's G₀W₀, on the structure that r²SCAN+rVV10 relaxed in our DFT code, without spin–orbit coupling or phonons. Starting from HSE06, the levels and orbitals are iterated in both G and the screening."], "by_quantity": ["band gap, least direct gap: QSGW"], "in_general": "Quasiparticle self-consistent GW iterates the levels and orbitals until they reproduce themselves, so it doesn't depend on the starting functional. Its screening lacks the attraction between electrons and holes and is too weak, so its gaps were 0.55 eV wider than measured ones on average over 154 crystals (Großmann and colleagues, 2025). Spin–orbit coupling and phonons, which both narrow gaps, are left out. Our DFT code calculates the first step and VASP the further cycles. Our own scripts extrapolate the first step in plane waves and k-points, add the cycles' change, corrected for their coarse mesh, and interpolate onto denser bands."}, "notes": ["QSGW, by VASP on top of our DFT code's G₀W₀, on the structure that r²SCAN+rVV10 relaxed in our DFT code, without spin–orbit coupling or phonons. Starting from HSE06, the levels and orbitals are iterated in both G and the screening."], "structure": {"cell": {"a": 7.569, "b": 10.193, "c": 7.477, "beta": 102.74}, "sites": [["Cs", "4e", 0.1655, 0.5614, 0.2881], ["Sb", "4e", 0.4096, 0.1692, 0.369], ["Se", "4e", 0.1725, 0.2477, 0.5453], ["Se", "4e", 0.3233, 0.5699, 0.7964]], "relaxed_in": "r²SCAN+rVV10", "starting_structure": "a measured one from the Crystallography Open Database"}, "values": {"band_gap_by_QSGW_in_eV": 2.75, "least_direct_gap_by_QSGW_in_eV": 3.0}, "notes_on_the_results": {"notes": ["Band gap by QSGW: 2.75 eV, indirect, from a point near k = (0.01, 0, 0.37) to the zone-boundary point k = (0.5, 0, 0). The least direct gap is 3.00 eV, at the zone-boundary point k = (0.5, 0, 0). Here k is in the reciprocal axes of the conventional cell.", "Between the two edge states HSE06 gives a gap of 1.93 eV, one step of GW from it gives 2.52 and QSGW gives 2.75.", "Spin–orbit coupling narrows r²SCAN's gap by 0.02 eV, which isn't included."], "on_the_method": {"caveats": ["The numerical error is about ±0.17 eV, its largest part from interpolating between the mesh's k-points."], "uncertainty_of_the_calculation": {"band gap": "0.17 eV"}}}, "run_times": {"this_calculation": ["Our DFT code, G₀W₀@HSE06 quasiparticle energies with their ground state, 2 runs (16 atoms, 1,390 bands, 100 eV screening cutoff): 65 s (4 k-points) and 1.9 min (8 k-points) on 16 vCPUs (Intel Xeon).", "Our DFT code, G₀W₀@r²SCAN quasiparticle energies with their ground state, 2 runs (16 atoms, 2 k-points): 48 s (1,390 bands, 100 eV screening cutoff) and 2.2 min (1,499 bands, 105 eV screening cutoff) on 4 vCPUs (AMD EPYC).", "Our DFT code, G₀W₀@r²SCAN quasiparticle energies with their ground state (16 atoms, 2 k-points, 2,832 bands, 165 eV screening cutoff): 1.9 min on 16 vCPUs (AMD EPYC).", "Our DFT code, G₀W₀@r²SCAN quasiparticle energies with their ground state (16 atoms, 2 k-points, 5,481 bands, 260 eV screening cutoff): 3.9 min on 60 vCPUs (AMD EPYC).", "Our DFT code, r²SCAN+rVV10 single point with band energies, 2 runs (16 atoms, 16 k-points): 9 s (bands at 2 k-points) and 9 s (bands at 1 k-point) on 4 vCPUs (AMD EPYC).", "Our DFT code, r²SCAN single point (16 atoms, 16 k-points): 9 s on 4 vCPUs (AMD EPYC).", "Our DFT code, r²SCAN single point (16 atoms, 72 k-points): 17 s on 16 vCPUs (Intel Xeon).", "Our DFT code, r²SCAN single point with band energies, 2 runs (16 atoms, 16 k-points): 11 s (bands at 28 k-points) and 14 s (bands at 71 k-points) on 16 vCPUs (AMD EPYC).", "Our DFT code, r²SCAN single point with band energies (16 atoms, 16 k-points, bands at 1 k-point): 9 s on 4 vCPUs (AMD EPYC).", "Our DFT code, r²SCAN+SOC single point with band energies (16 atoms, 16 k-points, with a search for the band edges over many further k-points): 23 s on 16 vCPUs (AMD EPYC)."]}}